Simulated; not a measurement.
{"formula": "Pb2ZrF8", "space_group": "Pnma", "property": "electric field gradients and quadrupole couplings", "method": {"name": "r²SCAN", "program": "dft", "known_error": "In our tests on 74 crystals, 83 quadrupole couplings of various elements lay typically 10% from the measured ones, and within 25% four times in five, though small ones can be far off."}, "notes": ["The gradients are for atoms at rest. Vzz is the tensor's principal value of largest size. A coupling is the size of eQVzz/h, for the isotope's tabulated quadrupole moment Q (Stone, IAEA, INDC(NDS)-0833, 2021). A site's number counts its element's sites in the structure's order.", "Spin–orbit coupling is left out, which can move the gradients at and beside Pb. In our tests it moved some heavy elements' by next to nothing, and Bi's in Bi₂Se₃ by over half.", "We haven't compared a gradient at Pb1 and Pb2 with measurement, so the known error doesn't cover it.", "The remaining notes are on the crystal's structure and ground state.", "The gap of a halide in r²SCAN is typically 25 to 35% too narrow, by our tests.", "With spin–orbit coupling a gap in r²SCAN is usually too narrow, so it needn't be nearer the real one than the gap without."], "caution": "Some of these results are doubtful; see the notes after them.", "structure": {"cell": {"a": 9.584, "b": 5.474, "c": 11.628}, "sites": [["Pb", "4c", 0.0313, 0.25, 0.1673], ["Pb", "4c", 0.151, 0.25, 0.5601], ["Zr", "4c", 0.2587, 0.25, 0.8598], ["F", "4c", 0.3517, 0.25, 0.0262], ["F", "4c", 0.3566, 0.25, 0.6862], ["F", "8d", 0.093, 0.0183, 0.3597], ["F", "8d", 0.1421, 0.0038, 0.9622], ["F", "8d", 0.1476, 0.0093, 0.7512]], "relaxed_in": "r²SCAN", "starting_structure": "a calculated one from the Materials Project"}, "values": {"sites": {"Pb1": {"Vzz_1e21_V_per_m2": -8.08, "asymmetry": 0.51}, "Pb2": {"Vzz_1e21_V_per_m2": -11.1, "asymmetry": 0.18}, "Zr": {"Vzz_1e21_V_per_m2": 4.11, "asymmetry": 0.52, "Vzz_axis": "at 50° to its shortest bond (to F)", "isotope": "91Zr", "quadrupole_coupling_size_MHz": 17.5, "highest_NQR_line_MHz": 5.01}, "F1": {"Vzz_1e21_V_per_m2": 3.71, "asymmetry": 0.98}, "F2": {"Vzz_1e21_V_per_m2": 3.48, "asymmetry": 0.56}, "F3": {"Vzz_1e21_V_per_m2": 3.03, "asymmetry": 0.24}, "F4": {"Vzz_1e21_V_per_m2": 3.06, "asymmetry": 0.96}, "F5": {"Vzz_1e21_V_per_m2": 4.14, "asymmetry": 0.78}}}, "ground_state": {"method": "r²SCAN", "program": "dft", "energy_above_hull_meV_per_atom": 4, "magnetic_order": "none"}, "notes_on_the_results": {"notes": ["Where the asymmetry is near 1, Vzz's sign and axis say little.", "The remaining notes are on the crystal's structure and ground state.", "The ground state's band edges weren't searched for again with spin–orbit coupling, so its gap with that may be too wide."]}, "run_times": {"this_property": ["r²SCAN single point with electric field gradients (44 atoms, 72 k-points): 17 s on 16 vCPUs (AMD EPYC)."]}}